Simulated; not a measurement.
{"formula": "SeOCl2", "space_group": "P2_1/c", "property": "relaxed structure and formation energy", "method": {"name": "r²SCAN+rVV10", "program": "dft", "known_error": "On crystals of molecules or chains in our tests, it missed measured formation enthalpies by 0.07 eV per atom and volumes by 3% on average. Its competing phases and elements may have used any of our builds. Put on one zero, their energies agreed within 0.13 meV per atom in nine of ten, but about one magnetic run in fifty ended in another state."}, "notes": ["A learned potential took the relaxation's first steps, and DFT finished it. No distortion of lower symmetry was looked for, except any that an order of spins or orbitals brings, so the crystal may be unstable against one.", "The hull is built from a list of measured and predicted phases of these elements, in the same method. Most of those were relaxed by a learned potential and then loosely by DFT, which in a few left the potential's cell as it was.", "The cohesive energy is relative to free atoms, and not to free molecules.", "A label such as Cl1 counts that element's sites, in the structure's order.", "Our list of phases has no other structure of this formula, so none was compared.", "In a crystal of molecules, the gap in r²SCAN+rVV10 was typically 35 to 45% narrower than by G₀W₀ in our tests."], "structure": {"cell": {"a": 8.843, "b": 5.78, "c": 7.398, "beta": 100.64}, "sites": [["Se", "4e", 0.1555, 0.0646, 0.2405], ["Cl", "4e", 0.2573, 0.7281, 0.9187], ["Cl", "4e", 0.3781, 0.2281, 0.2253], ["O", "4e", 0.0796, 0.2705, 0.8761]], "relaxed_in": "r²SCAN+rVV10", "before_relaxation": {"source": "a calculated one from the Open Quantum Materials Database", "space_group": "P2_1/c", "cell": {"a": 9.217, "b": 5.937, "c": 7.666, "beta": 100.9}, "sites": [["Se", "4e", 0.158, 0.0863, 0.248], ["Cl", "4e", 0.245, 0.706, 0.9223], ["Cl", "4e", 0.3771, 0.2383, 0.2418], ["O", "4e", 0.0824, 0.2453, 0.8761]]}}, "values": {"formation_energy_eV_per_atom": -0.609, "energy_above_hull_meV_per_atom": 0, "cohesive_energy_eV_per_atom": 2.65, "band_gap_eV": 3.47, "gap_is_direct": false, "least_direct_gap_eV": 3.51, "density_g_per_cm3": 2.96, "volume_Å3_per_atom": 23.23, "magnetic_order": "none", "dimensions_of_bonding": 0, "is_polar": false, "nearest_neighbours_Å": {"Se–O": 1.62, "Se–Cl": 2.21}, "neighbours": {"Se": "1 O at 1.62 Å and 2 Cl at 2.21 and 2.23 Å [SeOCl₂ trigonal pyramid]", "Cl1": "1 Se at 2.23 Å", "Cl2": "1 Se at 2.21 Å", "O": "1 Se at 1.62 Å"}, "lowest_mixture_of_other_formulas": [{"formula": "SeCl4", "space_group": "C2/c", "share_of_atoms": 0.625, "formation_energy_eV_per_atom": -0.523, "structure_is_from": "the Materials Project"}, {"formula": "SeO2", "space_group": "P4_2/mbc", "share_of_atoms": 0.375, "formation_energy_eV_per_atom": -0.753, "structure_is_from": "the Materials Project"}], "energy_above_that_mixture_meV_per_atom": 0}, "notes_on_the_results": {"notes": ["The strongest bonds, judged by their lengths, form separate SeOCl₂ groups, and the shortest contact between those is Se–O at 2.86 Å.", "The formation energy is relative to trigonal Se, Cl₂ molecules and O₂ molecules.", "No moments survive from a start with parallel spins.", "The band gap is indirect, from a point near k = (0.33, 0.13, −0.22) to the zone-boundary point k = (0.5, 0, 0). At their nearest, the two edges' k-points lie 0.28 Å⁻¹ apart. The least direct gap lies at a point near k = (0.43, 0, −0.04). Here k is in the reciprocal axes of the conventional cell."]}, "run_times": {"relaxation_and_ground_state": ["The learned potential PET-MAD, first guess at the structure, which DFT may not use (16 atoms): 6 s on 4 vCPUs (AMD EPYC).", "r²SCAN+rVV10 single point (16 atoms, 24 k-points, spin-polarised): 25 s on 4 vCPUs (Intel Xeon).", "r²SCAN+rVV10 relaxation, 2 runs (16 atoms): 15 s (120 k-points, 2 steps) and 30 s (24 k-points, 10 steps) on 16 vCPUs (Intel Xeon).", "r²SCAN+rVV10 single point with band energies, 3 runs (16 atoms, 24 k-points): from 6 s (bands at 20 k-points) to 14 s (bands at 85 k-points) on 16 vCPUs (Intel Xeon), summing to 32 s.", "Together these used 23 vCPU-minutes."]}}